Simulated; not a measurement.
{"material": "anatase TiO₂ with 2 Al for Ti and 1 O vacancy in 24 formula units, in the lowest arrangement found, stress-free", "wanted": "its permittivity, soft modes and gap, as a capacitor's dielectric", "series": ["anatase TiO₂ with n times 2 Al for Ti and 1 O vacancy, in the lowest arrangement found, stress-free: the share changes", "anatase TiO₂ with 2 M for Ti and 1 O vacancy in 24 formula units, in the lowest arrangement found, stress-free: M changes"], "method": "Plane-wave PAW DFT in VASP 6.6.1 (a patched build, r10), at 0 K and without spin, in a neutral periodic cell, Ti₂₂Al₂O₄₇. It has a cutoff of 600 eV, mostly the GW potentials, a correction for Pulay stress, and 4 k-points, moved a quarter of a step off Γ. The learned potential PET-MAD relaxed all 200 distinct arrangements of the added and missing atoms. It then searched for distortions from 222 shaken starts, and PBEsol relaxed its lowest 6 minima and went on from the lowest. The arrangements had two searches, of which the second and longer favoured symmetric ones, and replaced the first only if PBEsol put it 3 meV per formula unit lower. Each functional relaxed the atoms and the lattice itself, and went on downhill wherever a vibration at Γ was unstable, alone or with a strain, whose stiffness was taken from the learned potential. So only distortions with this cell's period were tried. Force constants are by central differences: along all 210 directions in PBEsol, and along the soft and polar ones (32 in r²SCAN+rVV10 and 36 in the LDA) in the others, with PBEsol's between the rest. Optical permittivities and Born charges are by perturbation theory, which VASP doesn't have for meta-GGAs. So each permittivity that is labelled r²SCAN+rVV10 has that functional's structure and forces, but PBEsol's optical part and Born charges on that structure. For fields of 1 MV/cm, the atoms are relaxed at fixed strain under the field's forces on their zero-field Born charges, with the symmetry that the field leaves. Gaps are on a finer mesh through Γ. A hybrid's is for the r²SCAN+rVV10 structure, as PBEsol's gap there plus the hybrid's change from it on a coarse mesh. The dielectric-dependent hybrid is PBE0 with its share of exact exchange set to 1 over PBEsol's mean optical permittivity there.", "definitions": "Permittivities are relative and at fixed strain, for one domain with classical ions at 0 K, and have no part from moving walls, hopping defects or carriers. a, b and c are the conventional axes of the ideal anatase structure, as this cell deforms them. Where it shears them, values along a, b and c are along the three perpendicular directions that lie nearest to them. A mean is a third of the trace. A numerical range is for every force constant being 0.1 eV/Å² stiffer or softer, and a permittivity is given as over a value where a direction that carries a dipole is too flat to resolve. The permittivity between two fields is the change in electric displacement over the change in field, each applied to the relaxed cell. An axis's soft mode is the lowest transverse vibration that gives at least a tenth of the ions' permittivity along it, or else the one that gives most. Where several give about a tenth, a slight change in the forces can change which that is. A negative frequency is an imaginary one. A polar distortion is one that allows a polarisation which the ions on their ideal sites wouldn't, and may be only a dopant's off-centring. Shifts are from the nearest ideal sites, less the anions' mean shift. Their polarisation has no part from the electrons, and includes that of the atoms that move around a dopant or vacancy, which isn't ferroelectricity. Space groups hold within 0.012 Å, and coordinations are Hoppe's effective ones. A cell's framework is the bonds of the cations on Ti's sites, up to 1.3 times each one's mean length. The cell counts as its phase while it keeps most of the ideal framework's bonds, gains few others, and keeps roughly its shape, so it may be tilted, distorted, or rebuilt around a dopant.", "known_errors": ["Against measurements, where the first method is judged by marks that were set beforehand. In these checks alone, a cell with any polar distortion counts as having a 1/ε of 0, since none of the measured crystals is ferroelectric.", "1/ε of rutile, anatase, SnO₂ and GeO₂ at room temperature, in r²SCAN+rVV10, PBEsol and the LDA: 7 values are off by a mean 27%, 31% and 21%, or with signs −23%, −31% and −19% (mark 20%). That misses.", "1/ε of rutile, titanates and BaZrO₃ under 50 K, in r²SCAN+rVV10, PBEsol and the LDA: 6 values are off by a mean 32%, 49% and 31%, or with signs −27%, −49% and −2.7% (mark 20%). That misses.", "1/ε between undoped oxides or their axes, in r²SCAN+rVV10, PBEsol and the LDA: 20 changes are off by 23%, 24% and 26% of their mean size (mark 50%); the sign is right in 20, 20 and 20 of 20 (mark 80%). That passes. Scored again afterwards, with each polar cell's own permittivity: 20 changes are off by 24%, 26% and 26% of their mean size; the sign is right in 20, 19 and 20 of 20.", "1/ε with doping or alloying, in rutile, perovskites and MgO, where Al in rutile has only a sign, in r²SCAN+rVV10, PBEsol and the LDA: 7 changes are off by 132%, 122% and 136% of their mean size (mark 50%); the sign is right in 8, 5 and 7 of 10 (mark 80%). That misses. Scored again afterwards, with each polar cell's own permittivity: 7 changes are off by 62%, 72% and 63% of their mean size; the sign is right in 8, 6 and 7 of 10.", "SrTiO₃'s permittivity between ±1 MV/cm at room temperature, from a fit that is probably extrapolated, and which of two directions in rutile a field lowers more, in r²SCAN+rVV10, PBEsol and the LDA: 1 value is off by 39%, 54% and 17%, or with signs 39%, 54% and 17% (mark 30%); the sign is right in 1, 1 and 1 of 1 (mark 100%). That misses.", "Undoped oxides' soft modes at room temperature, in r²SCAN+rVV10, PBEsol and the LDA: 11 values are off by a mean 17%, 27% and 15%, or with signs −14%, −27% and −9% (mark 15%). That misses.", "Undoped oxides' lattice constants at room temperature, in r²SCAN+rVV10, PBEsol and the LDA: 12 values are off by a mean 0.2%, 0.3% and 1.2%, or with signs −0.2%, −0.3% and −1.2% (mark 0.5%). That passes.", "Undoped oxides' optical permittivity, which for the first method is PBEsol's on its structure, in r²SCAN+rVV10, PBEsol and the LDA: 7 values are off by a mean 15%, 16% and 15%, or with signs 15%, 16% and 15% (mark 10%). That misses.", "Undoped oxides' gaps, mostly optical ones, in HSE06, the dielectric-dependent hybrid, r²SCAN+rVV10, PBEsol and the LDA: 18 values are off by a mean 8%, 6%, 29%, 42% and 40%, or with signs −2.6%, 3.0%, −29%, −42% and −40% (mark 10%); 11 changes are off by 38%, 20%, 38%, 48% and 43% of their mean size (mark 50%); the sign is right in 10, 11, 10, 9 and 10 of 11 (mark 80%). That passes.", "A ferroelectric cell's permittivity is that of one frozen domain. So a dopant or strain that makes it more polar can lower it here, and yet raise it at room temperature, by bringing the Curie point nearer. No such permittivity has a check against measurements.", "A finer k-mesh moved a soft mode's force constant by up to 0.1 eV/Å² in rutile, anatase and SrTiO₃, which is about 3% of a permittivity of 100, and 30% of one of 1,000. Equivalent axes can differ by as much. Four cases were repeated whole on finer meshes, which moved their gaps by under 1%.", "In the first 63 repeats in Quantum ESPRESSO, with other potentials, PBEsol's 1/ε differed by a median 3%. Soft crystals differed more: KTaO₃'s permittivity was about 330 here and 2,500 there, and BaO's 109 and 75.", "A doped cell is one arrangement, and not an average over them. So the arrangement, and the cell's shape, can decide the sign of a change, and of a trend with the share.", "The learned potential slightly favours polar forms. Of the first 135 cells that were searched again from another seed, two ended lower, by 1 and 4 meV per formula unit. "], "static_permittivity_along_a_b_c": {"r²SCAN+rVV10": [52.7, 42.3, 24.0], "PBEsol": [58.2, 45.3, 25.4], "LDA": [47.7, 39.4, 23.7]}, "mean_static_permittivity": {"r²SCAN+rVV10": 39.7, "PBEsol": 43.0, "LDA": 36.9}, "optical_permittivity_along_a_b_c": {"PBEsol on the r²SCAN+rVV10 structure": [6.2, 6.38, 5.88], "PBEsol": [6.18, 6.38, 5.88], "LDA": [6.22, 6.41, 5.89]}, "along a (the most polarisable axis in PBEsol)": {"static_permittivity's_numerical_range": {"r²SCAN+rVV10": [51.6, 54.3], "PBEsol": [56.9, 59.8], "LDA": [46.8, 48.8]}, "permittivity_between_fields_of_±1_MV_per_cm": {"r²SCAN+rVV10": 52.1, "PBEsol": 57.7, "LDA": 47.3}, "polarisation_gained_in_each_field_uC_per_cm2": {"r²SCAN+rVV10": [4.52, 4.52], "PBEsol": [5.02, 5.02], "LDA": [4.1, 4.1]}, "energy_stored_in_each_field_J_per_cm3": {"r²SCAN+rVV10": [2.25, 2.25], "PBEsol": [2.5, 2.5], "LDA": [2.05, 2.05]}}, "soft_mode_along_a_b_c_per_cm": {"r²SCAN+rVV10": [251, 209, 315], "PBEsol": [147, 199, 304], "LDA": [248, 262, 350]}, "its_share_of_the_ions'_permittivity": {"r²SCAN+rVV10": [0.37, 0.1, 0.14], "PBEsol": [0.12, 0.13, 0.16], "LDA": [0.3, 0.16, 0.36]}, "the_cell's_lowest_and_highest_optical_vibration_per_cm": {"PBEsol": [62, 931]}, "gap_eV": {"r²SCAN+rVV10": 2.68, "PBEsol": 2.27, "LDA": 2.24, "HSE06": 3.84, "dielectric-dependent hybrid": 3.75}, "dielectric-dependent_hybrid's_share_of_exact_exchange": 0.162, "space_group": {"r²SCAN+rVV10": "P2/m", "PBEsol": "P2/m", "LDA": "P2/m"}, "a_b_c_A": {"r²SCAN+rVV10": [3.8, 3.741, 9.575], "PBEsol": [3.799, 3.737, 9.598], "LDA": [3.768, 3.71, 9.515]}, "angles_deg": {"r²SCAN+rVV10": [90.0, 90.3, 90.0], "PBEsol": [90.0, 90.3, 90.0], "LDA": [90.0, 90.3, 90.0]}, "volume_per_formula_unit_A3": {"r²SCAN+rVV10": 34.03, "PBEsol": 34.07, "LDA": 33.25}, "mean_polar_shift_of_Ti_along_a_b_c_A": {"r²SCAN+rVV10": [0.0, 0.0, 0.0], "PBEsol": [0.0, 0.0, 0.0], "LDA": [0.0, 0.0, 0.0]}, "what_explains_them_in_r²SCAN+rVV10": {"by_element": {"Ti": {"mean_bond_A": 1.938, "shortest_bond_A": 1.781, "coordination": 5.8, "largest_shift_A": 0.3, "mean_PBEsol_born_charge_along_a_b_c_e": [6.17, 6.36, 5.54]}, "Al": {"mean_bond_A": 1.84, "shortest_bond_A": 1.775, "coordination": 4.9, "largest_shift_A": 0.34, "mean_PBEsol_born_charge_along_a_b_c_e": [2.75, 3.83, 3.59]}, "O": {"largest_shift_A": 1.22, "mean_PBEsol_born_charge_along_a_b_c_e": [-3.0, -3.14, -2.75]}}, "framework's_bonds": {"ideal": 141, "lost": 1, "new": 0}, "cations_on_the_sites_beside_each_anion_vacancy": ["Al Ti Ti"], "valence_edge": {"over_the_mean_potential_at_the_oxygen_cores_eV": 122.26, "elements'_shares": {"O": 0.97}}, "conduction_edge": {"over_the_mean_potential_at_the_oxygen_cores_eV": 124.93, "elements'_shares": {"Ti": 0.97}}}, "changes": {"from": "anatase TiO₂, stress-free", "1000 over the mean static permittivity": {"r²SCAN+rVV10": 4.2, "PBEsol": 4.0, "LDA": 4.7, "methods_agree_on_the_sign": "yes"}, "the permittivity between fields of ±1 MV/cm along the most polarisable axis": {"r²SCAN+rVV10": -5.2, "PBEsol": -4.9, "LDA": -5.8, "methods_agree_on_the_sign": "yes"}, "the gap, in eV": {"r²SCAN+rVV10": 0.13, "PBEsol": 0.13, "LDA": 0.13, "HSE06": 0.15, "dielectric-dependent hybrid": 0.25, "methods_agree_on_the_sign": "yes"}}, "r²SCAN+rVV10_structure": {"cell_A": [[0.0, 7.483, 0.0], [-0.024, 0.0, 9.575], [11.401, 0.0, -0.029]], "fractional_positions": {"Ti": "0.0000 0.9983 0.0020; 0.2506 0.5021 0.1680; 0.2471 0.2541 0.0021; 0.0000 0.7505 0.1662; 0.5000 0.0103 0.0245; 0.7494 0.5021 0.1680; 0.7529 0.2541 0.0021; 0.0000 0.9964 0.3342; 0.2489 0.4961 0.5024; 0.2489 0.2516 0.3333; 0.0000 0.7513 0.5015; 0.5000 0.9974 0.3346; 0.7511 0.4961 0.5024; 0.7511 0.2516 0.3333; 0.5000 0.7502 0.5011; 0.0000 0.9972 0.6695; 0.2471 0.4936 0.8335; 0.2506 0.2456 0.6676; 0.0000 0.7494 0.8337; 0.7529 0.4936 0.8335; 0.7494 0.2456 0.6676; 0.5000 0.7373 0.8111", "Al": "0.5000 0.7352 0.1926; 0.5000 0.0125 0.6431", "O": "0.0000 0.2104 0.9971; 0.2567 0.7091 0.1635; 0.2527 0.4585 0.0015; 0.0000 0.9552 0.1675; 0.0000 0.5452 0.1695; 0.2483 0.0471 0.0081; 0.2452 0.2943 0.1679; 0.0000 0.7916 0.9995; 0.5000 0.2116 0.0056; 0.7433 0.7091 0.1635; 0.7473 0.4585 0.0015; 0.5000 0.9269 0.1664; 0.5000 0.5431 0.1746; 0.7517 0.0471 0.0081; 0.7548 0.2943 0.1679; 0.5000 0.8738 0.9178; 0.0000 0.2058 0.3359; 0.2501 0.7066 0.5077; 0.2507 0.4573 0.3356; 0.0000 0.9571 0.5011; 0.0000 0.5418 0.4998; 0.2501 0.0410 0.3280; 0.2507 0.2903 0.5000; 0.0000 0.7905 0.3346; 0.5000 0.2042 0.3289; 0.7499 0.7066 0.5077; 0.7493 0.4573 0.3356; 0.5000 0.9624 0.4930; 0.5000 0.5434 0.5068; 0.7499 0.0410 0.3280; 0.7493 0.2903 0.5000; 0.5000 0.7853 0.3427; 0.0000 0.2025 0.6661; 0.2483 0.7005 0.8276; 0.2452 0.4534 0.6677; 0.0000 0.9561 0.8362; 0.0000 0.5373 0.8386; 0.2567 0.0386 0.6722; 0.2527 0.2892 0.8342; 0.0000 0.7924 0.6682; 0.5000 0.2046 0.6611; 0.7517 0.7005 0.8276; 0.7548 0.4534 0.6677; 0.5000 0.5361 0.8301; 0.7433 0.0386 0.6722; 0.7473 0.2892 0.8342; 0.5000 0.8208 0.6693"}}, "run_times": ["a search with the learned potential PET-MAD (71 atoms): 864 s on 16 vCPUs (AMD EPYC).", "a search with the learned potential PET-MAD (71 atoms): 602 s on 32 vCPUs (AMD EPYC).", "PBEsol relaxation in VASP, 7 runs (71 atoms): 782 to 1,340 s each on 32 vCPUs (AMD EPYC).", "PBEsol forces on displaced atoms in VASP, 13 runs (71 atoms): 1,854 to 3,781 s each on 32 vCPUs (AMD EPYC, Intel Xeon).", "r²SCAN+rVV10 relaxation in VASP (71 atoms): 3,081 s on 32 vCPUs (Intel Xeon).", "PBEsol permittivity and Born charges by perturbation theory in VASP, 2 runs (71 atoms): 4,459 to 6,811 s each on 32 vCPUs (AMD EPYC).", "r²SCAN+rVV10 forces on displaced atoms in VASP, 9 runs (71 atoms): 1,503 to 3,132 s each on 32 vCPUs (AMD EPYC, Intel Xeon).", "r²SCAN+rVV10 relaxation under constant forces in VASP, 2 runs (71 atoms): 1,957 to 3,340 s each on 32 vCPUs (AMD EPYC).", "r²SCAN+rVV10 levels on a fine mesh in VASP (71 atoms): 1,964 s on 32 vCPUs (AMD EPYC).", "PBEsol relaxation under constant forces in VASP (71 atoms): 729 s on 32 vCPUs (AMD EPYC).", "PBEsol levels on a fine mesh in VASP, 2 runs (71 atoms): 1,288 to 1,379 s each on 32 vCPUs (AMD EPYC).", "LDA relaxation in VASP (71 atoms): 1,262 s on 32 vCPUs (AMD EPYC).", "LDA forces on displaced atoms in VASP, 6 runs (71 atoms): 649 to 2,562 s each on 32 vCPUs (AMD EPYC, Intel Xeon).", "LDA permittivity and Born charges by perturbation theory in VASP (71 atoms): 7,728 s on 32 vCPUs (AMD EPYC).", "LDA relaxation under constant forces in VASP (71 atoms): 882 s on 32 vCPUs (AMD EPYC).", "LDA levels on a fine mesh in VASP (71 atoms): 1,215 s on 32 vCPUs (Intel Xeon).", "HSE06 single point in VASP (71 atoms): 4,273 s on 32 vCPUs (Intel Xeon).", "dielectric-dependent hybrid single point in VASP (71 atoms): 5,134 s on 32 vCPUs (AMD EPYC)."]}